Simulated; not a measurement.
{"formula": "Sc8Al2Sn", "space_group": "C2/m", "property": "Mössbauer parameters", "of": {"nucleus": "119Sn"}, "method": {"name": "r²SCAN", "program": "dft", "known_error": "In our tests its isomer shifts missed 27 measured ones by 0.12 mm/s on average, and its splittings were typically a quarter off, and too large for tin(II)."}, "notes": ["The parameters are for atoms at rest. Velocities are for the γ ray of 23.87 keV. The splitting has the sign of eQVzz, for the excited level's tabulated quadrupole moment Q of −132 mb (Stone, IAEA, INDC(NDS)-0833, 2021).", "The hyperfine field rests on the calculated magnetic order, leaves out its orbital and dipolar parts, and isn't given as a value. At Sb in Pd₂MnSb it was 15% too large (Phys. Rev. C 13, OSTI 7362589).", "The isomer shift is against CaSnO₃ or SnO₂, from the density at the nucleus by a straight line that is fitted to the measured shifts of 27 sites. How well it ranks similar crystals hasn't been tested.", "Spin–orbit coupling is left out, which can move the gradients at and beside Sn. In our tests it moved some heavy elements' by next to nothing, and Bi's in Bi₂Se₃ by over half.", "The gradients are those of the magnetic state, whose order, uneven filling of the orbitals or slight distortion can give a site a gradient or an asymmetry that the structure's symmetry forbids."], "caution": "The crystal's structure or ground state is in some doubt; see the notes after the results.", "values": {"sites": {"Sn": {"isomer_shift_mm_per_s": 1.71, "quadrupole_splitting_mm_per_s": 0.34, "Vzz_1e21_V_per_m2": -4.05, "asymmetry": 0.12, "Vzz_axis": "towards a neighbouring Sc", "contact_hyperfine_field_T": null}}}, "structure": {"cell": {"a": 15.039, "b": 4.796, "c": 7.707, "beta": 118.36}, "sites": [["Sc", "4i", 0.0982, 0, 0.4595], ["Sc", "4i", 0.1842, 0, 0.9439], ["Sc", "4i", 0.3514, 0, 0.7999], ["Sc", "4i", 0.4417, 0, 0.2785], ["Al", "4i", 0.2798, 0, 0.3749], ["Sn", "2a", 0, 0, 0]], "relaxed_in": "r²SCAN", "starting_structure": "a calculated one from the Alexandria database"}, "ground_state": {"method": "r²SCAN", "program": "dft", "energy_above_hull_meV_per_atom": 69, "magnetic_order": "antiferromagnetic", "kind_of_order_is_decided_in_this_method": false}, "notes_on_the_results": {"notes": ["At Sn the calculation gives a contact hyperfine field of zero.", "By Löwdin's projections, Sn's valence shell holds 1.44 s and 3.48 p electrons, of which the p orbital along the axis of Vzz holds 1.16 electrons, and the two across it 1.16 each on average. These counts move charge from anions to cations, so they compare only between sites with like neighbours, and to about 0.03 electron. In our tests an imbalance of under 0.2 electron followed the gradient poorly. In a few test crystals an s electron was worth about +3.6 mm/s of shift, and a p electron −0.4.", "The remaining notes are on the crystal's structure and ground state.", "The magnetic order is undecided, since the lowest states are too close to rank with confidence. DFT often gives a metal weak moments that the real one lacks, so this one's may not be real."]}, "run_times": {"this_property": ["r²SCAN single point with electric field gradients, 2 runs (22 atoms, spin-polarised): 2.4 min (240 k-points) and 5.4 min (432 k-points) on 16 vCPUs (AMD EPYC).", "r²SCAN single point (22 atoms, 240 k-points, spin-polarised): 3.9 min on 16 vCPUs (AMD EPYC).", "Together these used 3.1 vCPU-hours."]}}